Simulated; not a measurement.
{"formula": "NbNi15Al4", "space_group": "P4/mmm", "property": "orbital make-up of the electronic states", "method": {"name": "r²SCAN, with Löwdin's projections of the states", "program": "our DFT code", "known_error": "In our tests on 61 crystals, our DFT code and VASP agreed within 0.05 eV on a centre and 1 point on a share nine times in ten, but another choice of orbitals often changes a share by 10 to 60% of itself, and typically moves a centre by 0.1 eV, or by 0.3 for an early metal's d and 0.7 for a metal's p."}, "notes": ["Our DFT code projects the states on free atoms' orbitals, made orthogonal by Löwdin's method, and our own script averages over energy, so counts and shares are approximate.", "A shell's centre is the mean energy of the middle 80% of its filled states, over all its element's atoms, and its marks are the means around their 10% and 90% points. Its count includes its share of the bonds, so a formally empty shell has one too.", "Energies are from the Fermi level, and states are counted down to −12 eV, or −17 for Nb 4d and Al 3p. A shell may have gaps between its marks, so its centre is a mean and needn't be a level. Weight in a distant band can pull a mark far out, and the centre too.", "Densities of states are of both spins, and are converged to about 5%, except beside narrow peaks and in dips. Those at the Fermi level are averaged over about 0.1 eV, so beside a steep edge they take in its tail.", "The rest of the states lies in shells that aren't named, such as most elements' outer s, or in no orbital, as between the atoms. Most metals' empty p shells aren't projected on, so their neighbours' counts and shares take in part of that weight."], "caution": "The crystal's structure or ground state is in some doubt; see the notes after the results.", "structure": {"cell": {"a": 3.56, "c": 17.623}, "sites": [["Nb", "1a", 0, 0, 0], ["Ni", "1c", 0.5, 0.5, 0], ["Ni", "2e", 0, 0.5, 0.5], ["Ni", "2h", 0.5, 0.5, 0.2031], ["Ni", "2h", 0.5, 0.5, 0.4007], ["Ni", "4i", 0, 0.5, 0.1037], ["Ni", "4i", 0, 0.5, 0.3024], ["Al", "2g", 0, 0, 0.205], ["Al", "2g", 0, 0, 0.4011]], "relaxed_in": "r²SCAN", "starting_structure": "a calculated one from the Alexandria database"}, "values": {"filled_shells": {"Nb 4d": {"electrons_per_atom": 4.4, "centre_eV": -3.62, "lower_mark_eV": -5.4, "upper_mark_eV": -1.3}, "Ni 3d": {"electrons_per_atom": 8.9, "centre_eV": -2.09, "lower_mark_eV": -3.9, "upper_mark_eV": -0.7}, "Al 3p": {"electrons_per_atom": 2.4, "centre_eV": -4.33, "lower_mark_eV": -7.3, "upper_mark_eV": -1.8}}, "states_at_the_fermi_level_per_eV_per_atom": 0.47, "mean_states_per_eV_per_atom_in_ranges_from_the_fermi_level": {"−1.5 to 0 eV": 1.75, "−0.3 to 0 eV": 0.56, "0 to 0.3 eV": 0.44, "0 to 1.5 eV": 0.52}, "shares_at_the_fermi_level_percent": {"Ni 3d": 83, "Al 3p": 5, "Nb 4d": 2, "the rest": 10}, "states_at_the_fermi_level_per_eV_per_atom_of_its_element": {"Nb 4d": 0.19, "Ni 3d": 0.51, "Al 3p": 0.12}}, "ground_state": {"method": "r²SCAN", "program": "our DFT code", "energy_above_hull_meV_per_atom": 1, "magnetic_order": "ferromagnetic", "kind_of_order_is_decided_in_this_method": false}, "notes_on_the_results": {"notes": ["Within 1.5 eV of the Fermi level the density of states, per eV and atom and averaged over about 0.1 eV, is highest (2.89) at −1.30 eV. Within 1.5 eV of the Fermi level it is lowest (0.28) at +0.50 eV.", "The remaining notes are on the crystal's structure and ground state.", "The magnetic order is undecided, since the lowest states are too close to rank with confidence. DFT often gives a metal weak moments that the real one lacks, so this one's may not be real."]}, "run_times": {"this_property": ["Our DFT code, r²SCAN single point with density of states (20 atoms, 300 k-points, 1,296-point k-mesh for the density of states, spin-polarised): 87 s on 16 vCPUs (AMD EPYC)."]}}